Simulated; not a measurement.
{"formula": "Na4Np3TiS8", "space_group": "R-3m", "property": "plasma frequency and Fermi velocity", "method": {"name": "r²SCAN", "program": "The DFT code and BoltzTraP2 26.3.1", "known_error": "In our tests on 28 metals, its plasma frequencies missed the measured ones by 13% in the median and were mostly too high, most of all in the magnets Fe and FeSn, at 1.7 and 2.6 times the measured."}, "notes": ["BoltzTraP2 interpolated the bands from 1233 irreducible k-points. The sums over the Fermi surface are at 300 K, without spin–orbit coupling, averaged over magnetic domains. The plasma frequency is Drude's, unscreened. All electrons are taken to have one mean free path λ, which isn't calculated. Correlations that make electrons heavier are left out.", "In reality an actinide's 5f bands are much changed by spin–orbit coupling and by correlation, which are left out, so these figures are only a rough guide wherever those bands reach the Fermi level.", "These are the figures of the magnetic order that is given, and can change much with that order.", "The remaining notes are on the crystal's structure and ground state.", "A partly filled 5f shell has several states in r²SCAN, and a calculation can end in one that is up to 0.1 eV per atom above the lowest, with another gap and another ranking of the magnetic orders.", "The ground state's moments on neptunium are the spins alone, without the orbital moments that spin–orbit coupling brings. The real moments on neptunium, and their order, may be quite different, or they may vanish.", "r²SCAN puts the filled 5f levels of neptunium too high and the empty ones too low, which can close a gap, and then makes its magnetic order unreliable.", "r²SCAN can give a metal moments that are too large, or that the real one lacks, and can choose the wrong order."], "caution": "Some of these results are doubtful; see the notes after them.", "structure": {"cell": {"a": 7.958, "c": 19.866}, "sites": [["Na", "3a", 0, 0, 0], ["Na", "9e", 0.5, 0, 0], ["Np", "9d", 0.5, 0, 0.5], ["Ti", "3b", 0, 0, 0.5], ["S", "6c", 0, 0, 0.2456], ["S", "18h", 0.1566, 0.8434, 0.5747]], "relaxed_in": "r²SCAN", "starting_structure": "a calculated one from the Alexandria database"}, "values": {"plasma_frequency_eV": 0.29, "rms_fermi_velocity_1e5_m_per_s": 1.43, "resistivity_times_mean_free_path_1e-16_ohm_m2": 912, "lowest_plasma_frequency_eV": 0.14, "highest_plasma_frequency_eV": 0.34, "resistivity_times_mean_free_path_along_best_axis_1e-16_ohm_m2": 668, "resistivity_times_mean_free_path_along_worst_axis_1e-16_ohm_m2": null, "spin_polarisation_of_current_percent": 100}, "ground_state": {"method": "r²SCAN", "program": "dft", "energy_above_hull_meV_per_atom": 30, "magnetic_order": "ferromagnetic", "kind_of_order_is_decided_in_this_method": false}, "notes_on_the_results": {"notes": ["The plasma frequency is 0.34 eV in the ab plane and 0.14 along c, with a root mean square of 0.29.", "The resistivity times λ is 668 × 10⁻¹⁶ Ω m² in the ab plane and 3400 along c, with a harmonic mean of 912. A product of over 999 isn't given as a value, since it is only rough, and the k-mesh's noise can make it far too low.", "The mean plasma frequency is 0.29 eV for the majority spin and 0.00 eV for the minority spin, which add in squares. In these sums the two spins have 0.03 and 0.00 states per eV and atom. With one relaxation time, the current's spin polarisation is 100%, in favour of the majority spin.", "A plasma frequency under 0.2 eV may be mostly the k-mesh's noise.", "In this method it has few carriers, whose number rests on a slight overlap of the bands, so these figures are only rough.", "The remaining notes are on the crystal's structure and ground state.", "The magnetic order is undecided, since an order that lay near or below parallel spins in rougher runs has no final run on this structure.", "A distortion to a lower symmetry strains the crystal by up to 0.3% and shifts atoms by up to 0.05 Å, which is averaged out in the structure that is given.", "The ground state's bands, in r²SCAN, touch or overlap only slightly, and that functional can close a real gap.", "Spin–orbit coupling takes the ground state's density of states at the Fermi level from 0.05 to 0.18 per eV per atom."]}, "run_times": {"this_property": ["r²SCAN single point with band energies, with its SCF unconverged, 18 runs (16 atoms, 700 k-points, spin-polarised): from 11 min (bands at 163 k-points) to 39 min (bands at 411 k-points) on 16 vCPUs, summing to 6.3 h.", "r²SCAN single point with band energies, 9 runs (16 atoms, 700 k-points, spin-polarised): from 21 min (bands at 411 k-points) to 31 min (bands at 163 k-points) on 32 vCPUs (Intel Xeon), summing to 3.9 h.", "BoltzTraP2, band interpolation and Boltzmann transport, 4 runs (16 atoms, 8 bands): from 3 s (57 irreducible k-points) to 11 s (1,233 irreducible k-points) on 4 vCPUs, summing to 22 s.", "Together these used 227 vCPU-hours."]}}